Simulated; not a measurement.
{"formula": "ThNiCd", "space_group": "Cmcm", "property": "optical response and colour of a metal", "method": {"name": "r²SCAN", "program": "dft", "known_error": "In our tests on 21 metals, its reflectance near 633 nm missed the measured one by 4 percentage points in the median, but by 19 to 28 in copper, TiN and AuAl₂, and in an earlier test by 38 in VN."}, "notes": ["The spectrum is that of independent particles, without local fields or spin–orbit coupling. The free electrons' damping isn't calculated, but taken as 0.1 eV. The transitions between bands are smeared by 0.1 eV, and their lifetimes, which would smooth peaks and dips, are left out.", "A reflectance is a flat surface's at normal incidence, and the colour is that of its mirror reflection in daylight. They and ε are means over polarisations. The film is free-standing and has that mean ε, and the sunlight is AM1.5G. The sphere is far smaller than the wavelength, and a value for a range is a mean over photon energy.", "The lowest plasmon is taken as the first energy at which ε₁ rises through zero with an ε₂ under 2, or under 5 if that zero is sharp. The strongest peak of energy loss can lie far higher. Over 8 eV ε₁ often grazes zero, so the plasmon can be many eV wide, and another zero could have counted. Its energy hasn't been tested against measurement."], "values": {"unscreened_plasma_energy_of_free_electrons_eV": 4.15, "least_unscreened_plasma_energy_over_polarisations_eV": 2.7, "polarisation_of_plasmon_and_onset": "along c", "lowest_plasmon_eV": 13.07, "interband_onset_eV": null, "reflectance_percent": {"450 nm": 57, "550 nm": 60, "633 nm": 60, "650 nm": 60}, "permittivity_at_633_nm": {"ε1": -4.1, "ε2": 25}, "interband_ε2": {"0.5 eV": 52, "0.75 eV": 44, "1 eV": 44, "1.25 eV": 35, "1.5 eV": 31, "2 eV": 24, "3 eV": 12, "5 eV": 7.6}, "plasmonic_quality_−ε1/ε2_at_633_nm": 0.17, "colour_CIELAB": {"L*": 82, "a*": -1, "b*": 3, "C*": 3}, "sunlight_absorbed_by_an_opaque_piece_percent": 38, "daylight_through_a_10_nm_film_percent": 20, "width_of_hyperbolic_range_eV": 0.0, "absorption_of_a_small_sphere_in_water_um2_per_um3": {"400 to 700 nm": 15, "700 to 1350 nm": 4.3}, "mean_interband_ε2_from_800_to_2500_nm": 40}, "structure": {"cell": {"a": 3.65, "b": 17.054, "c": 4.196}, "sites": [["Th", "4c", 0, 0.0893, 0.25], ["Ni", "4c", 0, 0.4525, 0.25], ["Cd", "4c", 0, 0.2909, 0.25]], "relaxed_in": "r²SCAN", "starting_structure": "a calculated one from the Open Quantum Materials Database"}, "ground_state": {"method": "r²SCAN", "program": "dft", "energy_above_hull_meV_per_atom": 0, "magnetic_order": "none"}, "notes_on_the_results": {"notes": ["The free electrons' plasma energy is 4.15 eV (4.6 along a, 2.7 along b and 4.8 along c). The plasmon is given for light polarised along c, where the crystal conducts best. With the transitions between bands, the lowest plasmon lies at 13.07 eV, where that polarisation's ε₁ rises through zero and ε₂, with the free electrons' part, is 0.74.", "For light polarised along c, the ε₂ of the transitions between bands is already over 1 at 0.3 eV, the lowest energy that is looked at, so no onset is given. A clear window, in which it stays under 1 just above the plasmon, is looked for only where the plasmon lies under 5 eV.", "At 633 nm, depending on the polarisation, it reflects 61% along a, 56% along b and 64% along c, a contrast of 8 points.", "The absorption of a small sphere of it in water has no strong, clear peak between 0.5 and 5 eV, but rises to 72 μm² per μm³ by 5 eV. The sphere's plasmon needs ε₁ near −3.5 and a small ε₂.", "From 0.54 eV to 0.98 eV, ε₁ is negative for one polarisation and positive for another, and that is the widest of several such stretches. But to count as hyperbolic it has to be larger in size than ε₂ in both, and no such range is 0.05 eV wide. Within that stretch it comes nearest at 0.71 eV, where ε is −13 + 40i along a, 20 + 53i along b and −17 + 44i along c."]}, "run_times": {"this_property": ["r²SCAN single point with independent-particle optics (6 atoms, 480 k-points, 240-point k-mesh for the optics, 124 bands, k·p interpolation between the k-points): 2.3 min on 4 vCPUs (Intel Xeon)."]}}